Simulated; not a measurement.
{"defect": "a dangling bond on Ge, backed by two Ge and one O", "passivant": "NH₂", "place": "0.8 Å into the Ge from interface 1, the upper (001) face of Ge under Al₂O₃", "stack": "Al₂O₃ on Ge(001)", "series": ["one dangling bond's passivants (at H102, a dangling bond on Ge, backed by two Ge and one O) in a stack of Al₂O₃ on Ge(001), by the passivant", "NH₂ on the dangling bonds in a stack of Al₂O₃ on Ge(001)"], "model": "The clean cell has 242 atoms and is 11.4 × 11.4 Å in the plane. It repeats 17 Å of Ge and 13 Å of amorphous Al₂O₃, with no vacuum. The cell is a periodic stack of 17 Å of Ge(001), at its own r²SCAN lattice in the plane, and 13 Å of amorphous Al₂O₃, of about 3.1 g/cm³. The channel's two faces have 25 Ge–O and 4 Ge–H bonds, and 2 Ge–Ge between their own atoms. The film has just enough oxygen to close every shell. The learned potentials NEP89 and PET-MAD melted the film and cooled it over about 140 ps, with restraints that kept the faces' chosen bonds, the layers and a small dipole, and kept it from crystallising. It was chosen from several such quenches for a clean gap and a weak field in the channel, in r²SCAN. r²SCAN made and undid 12 defects in it, to let it settle, and relaxed its atoms and its period. A real interface has many local structures, and this is only one model. ", "method": "Plane-wave PAW DFT in our DFT code, with waves that fade out about a cutoff of 510 eV and end at 561, the one k-point (¼, ¼, ¼) and 0.01 eV of Gaussian smearing. The meta-GGA r²SCAN and the screened hybrid HSE06 each relaxed all the atoms, at a fixed lattice. The learned potential PET-MAD, which knows no charge, relaxed 11 starts of the bare defect and 62 with the passivant, and proposed their forms. Rough neutral single points, and then the relaxed states' orbitals, suggested which charges could be stable with the Fermi level between about -1.6 and 2.5 eV on HSE06's scale below. No charge past ±4 was tried, nor past ±2 in a cell that differs from the clean one only by an O atom or an added H. r²SCAN relaxed the likeliest forms, and any that were built by rule, with the charge +1, 0 or −1 when bare and 0 with the passivant. In each charge that the passivated one held, it also relaxed any new form among the lowest two that another learned potential found from those forms and 32 or more distortions. For the passivated defect that search had two rounds, whose starts and forms are counted together, repeats included. The second had more and other distortions, and handed up to twice as many forms to r²SCAN. HSE06 relaxed the lowest of them, and further starts. Each charge's lowest state was then solved again with a free spin and a search for lower electronic states. A charge counts only if it stays at the defect, and its periodic images are removed by this study's own solution of Komsa and Pasquarello's model for layered dielectrics. The single points are only of the charges that HSE06 holds. So small a cell can't show a shallow level. A layer's band edges are calculated apart, in the same functional on a k-mesh, and lined up by the potential at its inner atoms. They are the bulk material's, and lack a thin layer's confinement, though a monolayer's are those of the lone sheet. A crystal's have r²SCAN's shift from spin–orbit coupling, which nothing else has, and a glass's lie in the tails of its bands. No energy has vibrations or temperature.", "known_errors": "Against 10 measured activation energies of H₂'s reaction with dangling bonds and of the H's loss, with zero-point terms, HSE06 was 0.35 eV off on average (16% of their size). That missed our marks, but beat predicting no change between like cases. The others' mean misses were: HISS 0.36 eV (17%), r²SCAN 0.39 eV (18%). At the Si and Ge of a channel, its barriers counted from H₂ in the gas were on average 0.33 eV too low (21%), and its energies to free an H atom 0.48 eV too high (18%). Some of the measured barriers count from H₂ dissolved in the oxide, which could move that first error by 0.1 eV (6%) either way. Those are all in Si, SiGe, SiC or SiO₂, and no other material's, passivant's or step's energy was checked. r²SCAN's anharmonic X–H stretches were on average 2.6% from 12 measured ones, some of them on free surfaces. That failed our check, as it did no better between like cases than predicting no change. Against 10 measured levels of dangling bonds at Si and SiC under SiO₂, HSE06 was 0.58 eV off on average (28% of the gap). That failed our check, as it did no better between like cases than predicting no change. On Si its +1/0 levels were on average 0.31 eV too low (28%), and its 0/−1 levels 0.13 eV too high (12%). On SiC those of a C adatom over a second-layer C, which may not be the measured centre, were 2.01 eV too high (62%). Against 46 measured levels of main-group defects in bulk crystals, placed in the middle of such stacks' channels, HSE06 gave a value for 43, and was 0.13 eV off on average (7% of the gap). That missed our marks, but beat predicting no change between like cases. Against 24 measured levels of transition metals placed likewise, HSE06 was 0.18 eV off on average (13% of the gap). That passed our check. Against 9 measured levels in insulators, which are less surely assigned, HSE06 gave a value for 7, and was 0.54 eV off on average (8% of the insulator's calculated gap), mostly too low. That missed our marks, but beat predicting no change between like cases. Against 36 measured valence offsets at insulators, HSE06 was 0.73 eV off on average (36% of their size), mostly too low. That missed our marks, but beat predicting no change between like cases. HSE06's isotropic hyperfine couplings were a median of 22% from 9 measured ones. That missed our marks, but beat predicting no change between like cases. This stack's HSE06 barrier for holes from Ge into amorphous Al₂O₃, as a mean over its interfaces, is 0.90 eV (28%) under one laboratory's measurement. A 4×4 k-mesh moved r²SCAN's formation energies of seven defects by up to 0.03 eV (about 1%) in a stack on Si that is 12 Å wide, and a Si vacancy's by 0.18 eV (about 5%) in one of 11 Å. The search for forms had one round unless the method says two, and it can miss a lower one, above all in a glass. After one round, a harder search put some charge over 0.1 eV lower in r²SCAN in 18 of 70 random defects, by 0.55 eV on average (19% of those formation energies) and up to 1.3. After two, a third round did so in 8 of 50 others, by 0.47 eV on average (23% of those formation energies) and up to 1.0. A state with fewer than two unpaired electrons had our DFT code's light search for lower electronic states, and its standard one lowered none of 180 such states. In 139 defects, VASP's r²SCAN levels on the same structures differed by 0.02 eV on average (0.8% of the first layer's HSE06 gap). In 73 cases drawn at random, a wider search from another seed found a passivated form over 0.1 eV lower in r²SCAN for 21, by up to 3.44 eV (74% of its binding energy). In 69 cases, VASP's r²SCAN binding energy on the same structures differed by 0.03 eV on average (0.5%).", "notes": ["The stack was built round an H atom at this site, so a larger passivant may have less room than one that was there as the insulator grew.", "In each charge the search preferred forms in which the passivant stays as a cap on that atom. One with other bonds can be lower.", "In HSE06 the passivant isn't only a cap, as it also bonds to other atoms: in charge 0, Al133. Such a charge's energies aren't those of one bond.", "Bare: At a level outside the gap of Ge, one of the two charges would in time give its carrier to those bands. It stays at the defect here, since this thin cell's gap is wider or its own atoms hold it.", "With the passivant: No other charge was run, as no form had an orbital at the defect that could take one in that range. This cell can't show a shallow level.", "With the passivant: The defect may have further levels in its own layer's wider gap, since a charge whose orbital lies in the bands of Ge can't be kept on it here."], "conventions": "Edges, levels and orbitals count from each functional's own valence edge of Ge, where that layer comes nearest to the bare defect. A built-in field makes that edge vary with depth, which moves any energy that changes the charge. A binding energy is what it takes to remove the passivant, and a reaction energy is negative where passivation gives energy off. An energy at an edge or at mid-gap has the Fermi level there in Ge, and each defect in its lowest held charge. Atoms keep their numbers in the clean stack, added ones follow those, and z runs across the layers. Each near atom is at its periodic image nearest the defect, so a bond may cross the cell's edge. An IAO charge is an atom's charge in our DFT code's intrinsic atomic orbitals.", "band_edges_eV": {"HSE06": {"Ge": {"valence": 0.0, "conduction": 0.67}, "amorphous Al₂O₃": {"valence": -2.28, "conduction": 3.16}}, "HISS": {"Ge": {"valence": 0.0, "conduction": 0.93}, "amorphous Al₂O₃": {"valence": -2.7, "conduction": 3.81}}, "TASK": {"Ge": {"valence": 0.0, "conduction": 0.73}, "amorphous Al₂O₃": {"valence": -1.81, "conduction": 4.3}}, "r²SCAN": {"Ge": {"valence": 0.0, "conduction": 0.26}, "amorphous Al₂O₃": {"valence": -1.65, "conduction": 2.72}}, "G₀W₀ from HSE06, in the bulk crystal, on HSE06's scale, with no like correction to the defect's levels": {"known_error": "G₀W₀'s edges aren't shown to be better than the hybrids'.", "Ge": {"valence": -0.51, "conduction": 0.27}}}, "binding_energy_eV": {"against a free NH₂ radical": {"with both in charge 0": {"HSE06": 3.46, "HISS": 3.61, "r²SCAN": 3.49}, "at the valence edge": {"HSE06": 3.46, "HISS": 3.61, "r²SCAN": 3.39}, "at mid-gap": {"HSE06": 3.23, "HISS": 3.45, "r²SCAN": 3.26}, "at the conduction edge": {"HSE06": 2.89, "HISS": 2.98, "r²SCAN": 3.13}}}, "reaction_energy_at_mid-gap_eV": {"exchanging atoms with N₂ molecules and H₂ molecules": {"HSE06": -1.75, "HISS": -2.1, "r²SCAN": -1.78}, "from NH₃, giving off 1/2 H₂": {"HSE06": -0.63, "HISS": -0.87, "r²SCAN": -0.79}}, "effect on the gap of Ge": {"bare, it has a deep level in the gap; with the passivant, it is neutral across the gap": ["HSE06", "HISS"], "bare, it has the charge −1 across the gap, as a fixed charge or an ionised acceptor; with the passivant, it is neutral across the gap": ["r²SCAN"]}, "lowest_held_charges_as_the_Fermi_level_rises_through_that_gap": {"bare": {"HSE06": ["0", "−1"], "HISS": ["0", "−1"], "TASK": ["−1"], "r²SCAN": ["−1"]}, "passivated": {"HSE06": ["0"], "HISS": ["0"], "r²SCAN": ["0"]}}, "charge_transition_levels_eV": {"bare": {"+1/0": {"HSE06": -0.36, "HISS": -0.29, "TASK": -0.64}, "0/−1": {"HSE06": 0.1, "HISS": 0.31, "TASK": -0.12, "r²SCAN": -0.1}}, "passivated": "No deep level was found."}, "agreement_of_the_functionals": {"spread_of_the_binding_energy_at_mid-gap": "0.22 eV, or 7% of HSE06's binding energy", "all_give_the_reaction_with_the_elements_one_sign": true, "all_give_one_effect_on_the_gap": false}, "bare_at_mid-gap_in_HSE06": [{"charge": "−1", "net_spin_moment_mu_B": 0, "atoms": [{"atom": "Ge91", "bonds_angstrom": {"O99": 2.01, "Ge88": 2.457, "Ge81": 2.457}, "bond_angles_degrees": [98.0, 99.0, 107.8], "iao_charge": 0.19, "iao_charge_in_the_clean_stack": 0.47}], "largest_move_of_a_host_atom_angstrom": {"within 5 Å": 0.41, "beyond": 0.03}, "localised_orbitals": [{"eV": -0.27, "spin": "both", "filling": 1.0, "share_on_the_near_atoms": 0.66, "largest_shares": {"Ge91": 0.29, "Ge88": 0.09, "Ge81": 0.07}}], "included_correction_for_periodic_images_eV": 0.06}], "passivated_in_HSE06": [{"charge": "0", "net_spin_moment_mu_B": 0, "atoms": [{"atom": "N243", "bonds_angstrom": {"H245": 1.014, "H244": 1.016, "Ge91": 1.866, "Al133": 2.028}, "bond_angles_degrees": [96.3, 105.7, 107.4, 112.3, 114.9, 119.5], "iao_charge": -0.8}, {"atom": "H244", "bonds_angstrom": {"N243": 1.016}, "iao_charge": 0.32}, {"atom": "H245", "bonds_angstrom": {"N243": 1.014}, "iao_charge": 0.33}, {"atom": "Ge91", "bonds_angstrom": {"O99": 1.842, "N243": 1.866, "Ge88": 2.404, "Ge81": 2.404}, "bond_angles_degrees": [89.4, 97.7, 107.3, 111.2, 115.5, 128.7], "iao_charge": 0.72, "iao_charge_in_the_clean_stack": 0.47}], "new_bonds_angstrom": {"Ge91–N243": 1.87, "Al133–N243": 2.03, "N243–H244": 1.02, "N243–H245": 1.01}, "largest_move_of_a_host_atom_angstrom": {"within 5 Å": 0.38, "beyond": 0.1}, "included_correction_for_periodic_images_eV": 0.0, "near_atoms_angstrom": {"N243": [0.0, 0.04, 0.3], "H245": [-0.97, 0.36, 0.31], "H244": [-0.01, -0.93, 0.61], "Ge91": [0.97, 0.52, -1.21], "Al133": [1.15, 1.04, 1.64], "O99": [2.1, 1.51, -0.15], "O182": [-0.27, 0.56, 2.77], "O198": [2.09, -0.49, 2.01], "Ge88": [-0.69, 1.92, -2.24], "O223": [0.45, -2.48, 2.23], "Ge81": [2.29, -1.23, -2.2], "Al161": [0.25, -1.03, 3.4], "O206": [1.44, 2.65, 2.15], "O98": [-3.32, 1.66, -0.14], "Al237": [2.24, -2.38, 1.8], "Ge96": [-2.33, 3.06, -0.76], "O105": [-2.22, -3.2, 1.29], "O97": [2.19, -3.59, 0.3], "O130": [-2.79, 2.01, 2.64], "Ge92": [3.28, 2.85, -0.66], "Al199": [-1.08, -3.36, 2.79], "Ge75": [0.78, 3.35, -3.52], "Ge76": [3.67, 0.28, -3.54]}}], "hydrogen's_vibrations_in_r²SCAN": {"charge": "0", "stretches_with_only_that_bond's_atoms_moving_per_cm": [{"bond": "N243–H245", "length_angstrom": 1.016, "with_H": {"harmonic": 3492, "anharmonic_fundamental": 3342}, "with_D": {"harmonic": 2552, "anharmonic_fundamental": 2471}}]}, "higher_forms_with_the_passivant": {"charge 0": {"r²SCAN": [{"eV_higher": 0.24, "net_spin_moment_mu_B": 0, "new_bonds_angstrom": {"Ge91–N243": 1.82, "N243–H244": 1.02, "N243–H245": 1.01}}]}}, "run_times": ["r²SCAN relaxation in our DFT code, 5 runs (241 to 242 atoms): 102 to 398 s each on 16 vCPUs (AMD EPYC, Intel Xeon).", "search of the defect's forms with the learned potential PET-MAD, 3 runs (241 to 244 atoms): 229 to 403 s each on 16 vCPUs (AMD EPYC, Intel Xeon).", "r²SCAN single point with a search for lower states in our DFT code, 3 runs (241 to 242 atoms): 150 to 340 s each on 16 vCPUs (AMD EPYC).", "r²SCAN rough single points on the proposed forms in our DFT code, 5 runs (241 to 244 atoms): 53 to 641 s each on 16 vCPUs (AMD EPYC, AMD EPYC 9755, Intel Xeon).", "HSE06 relaxation in our DFT code (242 atoms): 231 s on 32 vCPUs (AMD EPYC).", "HSE06 single point with a search for lower states in our DFT code, 2 runs (242 to 244 atoms): 49 to 51 s each on one H100.", "HSE06 relaxation in our DFT code, 4 runs (241 to 244 atoms): 19 to 29 s each on one H100.", "HSE06 single point with a search for lower states in our DFT code, 3 runs (241 atoms): 44 to 47 s each on one H200.", "HISS single point with a search for lower states in our DFT code, 3 runs (241 to 244 atoms): 62 to 88 s each on one H100.", "HISS single point with a search for lower states in our DFT code, 2 runs (241 to 242 atoms): 70 to 83 s each on one H200.", "TASK single point with a search for lower states in our DFT code, 4 runs (241 to 242 atoms): 160 to 473 s each on 16 vCPUs (AMD EPYC).", "r²SCAN relaxation in our DFT code, 4 runs (244 atoms): 13 to 21 s each on one H100.", "relaxations with a learned potential, and not DFT, 2 runs (244 atoms): 8 to 12 s each on one shared H100.", "r²SCAN single point with a search for lower states in our DFT code (244 atoms): 15 s on one H100.", "r²SCAN displacements of hydrogen in our DFT code (244 atoms): 553 s on 16 vCPUs (Intel Xeon 6975P-C)."]}